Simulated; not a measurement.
{"formula": "Ag2Mg2SeO6", "space_group": "C2/m", "property": "orbital make-up of the electronic states", "method": {"name": "r²SCAN, with Löwdin's projections of the states", "program": "our DFT code", "known_error": "In our tests on 61 crystals, our DFT code and VASP agreed within 0.05 eV on a centre and 1 point on a share nine times in ten, but another choice of orbitals often changes a share by 10 to 60% of itself, and typically moves a centre by 0.1 eV, or by 0.3 for an early metal's d and 0.7 for a metal's p."}, "notes": ["Our DFT code projects the states on free atoms' orbitals, made orthogonal by Löwdin's method, and our own script averages over energy, so counts and shares are approximate.", "A shell's centre is the mean energy of the middle 80% of its filled states, over all its element's atoms, and its marks are the means around their 10% and 90% points. Its count includes its share of the bonds, so a formally empty shell has one too.", "What a shell has below the lowest energy that is counted, as in the 2s bands of N, O and F, is left out, so its count can be short.", "Energies are from the valence-band top, and states are counted down to −12 eV. A shell may have gaps between its marks, so its centre is a mean and needn't be a level. Weight in a distant band can pull a mark far out, and the centre too.", "The shares of the highest filled and the lowest empty state are means over any states that are degenerate with them. Those within 0.3 eV can differ, since a flatter band nearby can outweigh that state.", "These states are calculated without spin–orbit coupling, which would split Se 4p.", "The remaining notes are on the crystal's structure and ground state.", "r²SCAN puts Cu's and Ag's filled d levels too high, so such a compound's gap is typically 0.8 to 1.5 eV too narrow, and can close."], "caution": "Some of these results are doubtful; see the notes after them.", "values": {"filled_shells": {"Ag 4d": {"electrons_per_atom": 9.8, "centre_eV": -2.75, "lower_mark_eV": -4.2, "upper_mark_eV": -1.3}, "Se 4p": {"electrons_per_atom": 1.4, "centre_eV": -7.28, "lower_mark_eV": -7.7, "upper_mark_eV": -5.7}, "O 2p": {"electrons_per_atom": 5.1, "centre_eV": -3.63, "lower_mark_eV": -6.9, "upper_mark_eV": -1.5}}, "shares_within_0.3_eV_of_the_valence_band_top_percent": {"Ag 4d": 54, "O 2p": 38, "the rest": 8}, "shares_within_0.3_eV_of_the_conduction_band_bottom_percent": {"O 2p": 31, "Ag 4d": 11, "the rest": 58}, "shares_of_the_highest_filled_state_percent": {"Ag 4d": 53, "O 2p": 41, "the rest": 6}, "shares_of_the_lowest_empty_state_percent": {"O 2p": 29, "Ag 4d": 13, "the rest": 59}}, "structure": {"cell": {"a": 5.136, "b": 8.961, "c": 6.12, "beta": 93.85}, "sites": [["Ag", "4g", 0, 0.1594, 0], ["Mg", "4h", 0, 0.3359, 0.5], ["Se", "2c", 0, 0, 0.5], ["O", "4i", 0.3008, 0, 0.6583], ["O", "8j", 0.1342, 0.1503, 0.3348]], "relaxed_in": "r²SCAN", "starting_structure": "a calculated one from the Alexandria database"}, "ground_state": {"method": "r²SCAN", "program": "our DFT code", "energy_above_hull_meV_per_atom": 37, "magnetic_order": "none"}, "notes_on_the_results": {"notes": ["The rest of the states lies in shells that aren't named, such as most elements' outer s, or in no orbital, as between the atoms. At the conduction-band bottom it is so large that the named shells are a poor description. Most metals' empty p shells aren't projected on, so their neighbours' counts and shares take in part of that weight."]}, "run_times": {"this_property": ["Our DFT code, r²SCAN single point with density of states (11 atoms, 144 k-points, 1,521-point k-mesh for the density of states): 19 s on 16 vCPUs (AMD EPYC)."]}}